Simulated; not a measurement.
{"formula": "ScGa2Cl5", "space_group": "C2/c", "property": "spin–orbit splittings at the band edges", "method": {"name": "r²SCAN with spin–orbit coupling", "program": "dft", "known_error": "In our tests on 11 semiconductors with no atom heavier than tellurium, r²SCAN's split-off energies were typically 5% under the measured ones (in Carrier and Wei, arXiv:cond-mat/0403409), while its gaps are usually too narrow, and its spin splittings have had only one test against measurement (Sakano et al., arXiv:1205.3005)."}, "notes": ["The bands, and so the gap, were made self-consistent with spin–orbit coupling, with no atom moved.", "The crystal has an inversion, which with time reversal keeps every level twofold, so no band's spins are split.", "Coordinates of k are in the reciprocal axes of the conventional cell.", "The remaining notes are on the crystal's structure and ground state.", "The gap of a halide in r²SCAN+rVV10 is typically 25 to 35% too narrow, by our tests."], "caution": "The crystal's structure or ground state is in some doubt; see the notes after the results.", "structure": {"cell": {"a": 16.075, "b": 6.301, "c": 9.21, "beta": 121.83}, "sites": [["Sc", "4a", 0, 0, 0], ["Ga", "8f", 0.1863, 0.5608, 0.0308], ["Cl", "4e", 0, 0.1667, 0.25], ["Cl", "8f", 0.0785, 0.3226, 0.6629], ["Cl", "8f", 0.1663, 0.1506, 0.1094]], "relaxed_in": "r²SCAN+rVV10", "starting_structure": "a calculated one from the Alexandria database"}, "values": {"r²SCAN_gap_without_the_coupling_eV": 2.58, "r²SCAN_gap_with_the_coupling_eV": 2.58, "valence_top_at": "Γ", "conduction_bottom_at": "zone-boundary point k = (0.5, 0.5, 0)", "valence_spin_splitting_meV": 0, "valence_spin_splitting_coefficient_α_eV_Å": 0, "conduction_spin_splitting_meV": 0, "conduction_spin_splitting_coefficient_α_eV_Å": 0}, "ground_state": {"method": "r²SCAN+rVV10", "program": "dft", "energy_above_hull_meV_per_atom": 89, "magnetic_order": "none"}, "notes_on_the_results": {"notes": ["Without the coupling, neither edge is a threefold level that lies clear of the other bands, so no split-off energy is given.", "The remaining notes are on the crystal's structure and ground state.", "The crystal's relaxation moved far from the starting structure.", "The crystal's strongest bonds, judged by their lengths, formed layers before its relaxation, and now form a three-dimensional network."]}, "run_times": {"this_property": ["r²SCAN single point (16 atoms, 24 k-points): 15 s on 4 vCPUs (Intel Xeon).", "r²SCAN single point (16 atoms, 96 k-points): 9 s on 16 vCPUs (Intel Xeon).", "r²SCAN single point with band energies, 2 runs (16 atoms, 24 k-points): 10 s (bands at 29 k-points) and 15 s (bands at 75 k-points) on 16 vCPUs (Intel Xeon).", "r²SCAN+SOC single point with band energies (16 atoms, 24 k-points, with a search for the band edges over many further k-points): 9 s on 16 vCPUs (AMD EPYC).", "Together these used 12 vCPU-minutes."]}}